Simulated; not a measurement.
{"formula": "MgMoN2", "space_group": "P6_3/mmc", "property": "orbital make-up of the electronic states", "method": {"name": "r²SCAN, with Löwdin's projections of the states", "program": "our DFT code", "known_error": "In our tests on 61 crystals, our DFT code and VASP agreed within 0.05 eV on a centre and 1 point on a share nine times in ten, but another choice of orbitals often changes a share by 10 to 60% of itself, and typically moves a centre by 0.1 eV, or by 0.3 for an early metal's d and 0.7 for a metal's p."}, "notes": ["Our DFT code projects the states on free atoms' orbitals, made orthogonal by Löwdin's method, and our own script averages over energy, so counts and shares are approximate.", "A shell's centre is the mean energy of the middle 80% of its filled states, over all its element's atoms, and its marks are the means around their 10% and 90% points. Its count includes its share of the bonds, so a formally empty shell has one too.", "What a shell has below the lowest energy that is counted, as in the 2s bands of N, O and F, is left out, so its count can be short.", "Energies are from the valence-band top, and states are counted down to −12 eV. A shell may have gaps between its marks, so its centre is a mean and needn't be a level. Weight in a distant band can pull a mark far out, and the centre too.", "The shares of the highest filled and the lowest empty state are means over any states that are degenerate with them. Those within 0.3 eV can differ, since a flatter band nearby can outweigh that state.", "The rest of the states lies in shells that aren't named, such as most elements' outer s, or in no orbital, as between the atoms. Most metals' empty p shells aren't projected on, so their neighbours' counts and shares take in part of that weight."], "structure": {"cell": {"a": 2.909, "c": 10.527}, "sites": [["Mg", "2a", 0, 0, 0], ["Mo", "2c", "1/3", "2/3", 0.25], ["N", "4f", "1/3", "2/3", 0.6275]], "relaxed_in": "r²SCAN", "starting_structure": "a measured one from the Crystallography Open Database"}, "values": {"filled_shells": {"Mo 4d": {"electrons_per_atom": 4.3, "centre_eV": -4.51, "lower_mark_eV": -7.6, "upper_mark_eV": -1.8}, "N 2p": {"electrons_per_atom": 4.4, "centre_eV": -5.0, "lower_mark_eV": -7.5, "upper_mark_eV": -2.8}}, "shares_within_0.3_eV_of_the_valence_band_top_percent": {"Mo 4d": 54, "N 2p": 43, "the rest": 4}, "shares_within_0.3_eV_of_the_conduction_band_bottom_percent": {"Mo 4d": 79, "N 2p": 17, "the rest": 4}, "shares_of_the_highest_filled_state_percent": {"Mo 4d": 54, "N 2p": 43, "the rest": 3}, "shares_of_the_lowest_empty_state_percent": {"Mo 4d": 80, "N 2p": 16, "the rest": 4}}, "ground_state": {"method": "r²SCAN", "program": "our DFT code", "energy_above_hull_meV_per_atom": 0, "magnetic_order": "none"}, "notes_on_the_results": {"notes": ["The remaining notes are on the crystal's structure and ground state.", "At its size, the gap in r²SCAN is typically 20 to 40% too narrow, by our tests, and can be under half the real one."]}, "run_times": {"this_property": ["Our DFT code, r²SCAN single point with density of states (8 atoms, 432 k-points, 2,904-point k-mesh for the density of states): 18 s on 4 vCPUs (AMD EPYC)."]}}